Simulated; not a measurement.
{"formula": "BaZn2P2", "space_group": "I4/mmm", "property": "band gap", "method": {"name": "HSE06, without phonons or spin–orbit coupling, but for the values that name the coupling", "program": "dft"}, "notes": ["Coordinates of k are in the reciprocal axes of the conventional cell.", "The remaining notes are on the crystal's structure and ground state.", "A real form can lie above another if it is made at high pressure or temperature. DFT can also misrank two forms, as r²SCAN puts rutile above anatase, and hcp Co above bcc."], "caution": "The crystal's structure or ground state is in some doubt; see the notes after the results.", "values": {"band_gap_eV": 0.54, "gap_type": "indirect", "valence_top_at": "Γ", "conduction_bottom_at": "zone-boundary point k = (0, 0, 1)", "least_direct_gap_eV": 1.0, "least_direct_gap_at": "Γ", "band_gap_with_spin_orbit_eV": 0.53}, "structure": {"cell": {"a": 4.002, "c": 13.28}, "sites": [["Ba", "2a", 0, 0, 0], ["Zn", "4d", 0, 0.5, 0.25], ["P", "4e", 0, 0, 0.3585]], "relaxed_in": "r²SCAN", "starting_structure": "a measured one from the Crystallography Open Database"}, "ground_state": {"method": "r²SCAN", "program": "dft", "energy_above_hull_meV_per_atom": 25, "band_gap_eV": 0.14, "magnetic_order": "none"}, "notes_on_the_results": {"notes": ["The gap with spin–orbit coupling is HSE06's, less the 0.01 eV that the coupling takes from the gap in r²SCAN on this structure.", "The remaining notes are on the crystal's structure and ground state.", "The crystal lies 25 meV per atom above another structure of this formula, one built by analogy with a form of BaZn₂As₂, in space group Pnma."], "on_the_method": {"known_error": "In our tests on 27 semiconductors to which it gave under 1 eV, HSE06 missed the measured gap by 0.2 eV on average."}}, "run_times": {"this_property": ["HSE06 single point with band energies, 2 runs (5 atoms, 147 k-points): 3.7 min (bands at 4 k-points) and 3.9 min (bands at 3 k-points) on 16 vCPUs (AMD EPYC).", "r²SCAN+SOC single point with band energies (5 atoms, 147 k-points, with a search for the band edges): 11 s on 16 vCPUs (AMD EPYC).", "Together these used 2.1 vCPU-hours.", "Of these, the runs added for a study of the band edges with spin–orbit coupling used 2.9 vCPU-minutes."]}}